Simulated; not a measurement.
{"material": "amorphous Si₄₀C₃₅N₂₅ at 2.489 g/cm³", "family": "covalent amorphous films", "design": {"base": "Si", "second": "N", "second_percent": 25, "third": "C", "third_percent": 35, "fourth": null, "fourth_percent": 0, "packing": 87}, "nominal_atomic_percent": {"C": 35.0, "N": 25.0, "Si": 40.0}, "method": "One cell of this glass, which learned potentials quenched from the melt and DFT then relaxed. One cell's values scatter about the glass's. Springs hindered gas molecules from forming while it was hot, and where there is Si they also hinder any O from bonding to C or H. The density is an input. So fast a quench leaves far more dangling bonds than a real film has, and the composition may really crystallise or unmix. VASP then calculated the cells in r²SCAN+rVV10 at one k-point, without spin. A cell counts as relaxed if no force is over 0.15 eV/Å. A learned potential proposes how the ions follow a strain or a field, and directions in which it slides are pinned. That can leave one cell's modulus a fifth too high. The moduli are Voigt's averages, an upper bound. Neighbours are counted within 0.4 Å of the sum of their covalent radii but not across four-membered rings, and their means are over the atoms other than hydrogen. The mean bond length averages each kind of bond's median, and leaves out bonds to hydrogen. The formation energy is from the elements' crystals and molecules, whose runs had their own cutoff and k-meshes, with no correction. The electrons' responses are plain r²SCAN's. The spectrum is of independent electrons on a finer mesh, with the empty bands raised by HSE06's shift. The index is at 633 nm, from ε∞ in a finite field, with that spectrum's dispersion. A defect's absorption can pull a cell's index below √ε∞.", "check_against_measurements": {"summary": "Against measurements on deposited films, at their measured densities, this method's mean error, and its root-mean-square error in a change, were: Young's modulus 15% high and 31% (9 cases, and 4 with no value); index 31% high and 76% (10 cases, and 7 with no value); dielectric constant κ 4% low and 23% (13 cases, and 1 with no value). Over amorphous materials of all sorts, they were 1% high and 2% for 50 bond lengths, and 1% high and 13% for 53 coordination numbers. The index did no better than predicting no change. No formation energy or thermal conductivity was compared.", "properties": {"Young's modulus": {"bar": "missed, with an error in a change of 31%, against a bar of 22% and 143% for predicting no change", "least_change_taken_as_resolved": "37%"}, "dielectric constant κ": {"bar": "missed, with an error in a change of 23%, against a bar of 15% and 40% for predicting no change", "least_change_taken_as_resolved": "27%"}, "mean bond length": {"bar": "missed, with an error in a change of 2.7% among films, against a bar of 2% and 22% for predicting no change", "least_change_taken_as_resolved": "4%"}, "mean coordination number": {"bar": "missed, with an error in a change of 13% (15% among films), against a bar of 10% and 69% for predicting no change", "least_change_taken_as_resolved": "17%"}}, "failed": {"refractive index": "an error in a change of 76%, against a bar of 3.5% and 18% for predicting no change"}}, "atoms_in_the_cell": {"C": 36, "N": 26, "Si": 41}, "density_g_per_cm3": 2.489, "youngs_modulus_gpa": 190.344, "mean_coordination": 3.398, "mean_bond_length_angstrom": 1.8, "formation_energy_ev_per_atom": -0.079, "pressure_gpa": -6.381, "bulk_modulus_gpa": 108.598, "shear_modulus_gpa": 78.793, "failures": [], "structure_from_the_learned_potential": {"cubic_cell_side_angstrom": 10.913, "positions_angstrom": {"C": [[5.82, 6.046, 7.625], [1.005, 10.531, 8.384], [8.887, 3.747, 10.231], [10.86, 2.294, 7.21], [3.12, 0.676, 10.665], [0.313, 5.723, 1.617], [1.734, 2.949, 8.931], [1.268, 1.533, 3.764], [1.716, 0.118, 5.738], [6.385, 0.305, 2.495], [2.811, 8.352, 0.888], [5.411, 5.266, 6.43], [3.279, 7.348, 7.13], [1.268, 2.899, 7.486], [1.074, 9.547, 9.666], [6.561, 7.849, 3.744], [2.378, 1.784, 0.569], [1.926, 3.215, 6.286], [9.097, 3.157, 3.124], [10.463, 8.701, 4.255], [1.355, 0.303, 4.379], [5.726, 9.489, 8.933], [7.157, 2.362, 5.448], [10.302, 2.505, 5.969], [2.113, 8.035, 7.34], [0.123, 2.789, 1.447], [7.97, 2.798, 10.501], [9.716, 7.63, 3.708], [2.968, 7.241, 1.473], [7.169, 1.955, 10.898], [5.405, 8.02, 4.804], [9.906, 2.878, 2.168], [9.811, 4.563, 10.176], [5.992, 8.908, 7.723], [0.792, 10.381, 1.533], [10.322, 9.111, 5.73]], "N": [[9.962, 7.351, 0.205], [0.605, 4.467, 4.077], [3.338, 4.64, 0.015], [5.44, 5.68, 1.634], [8.192, 7.33, 6.418], [5.171, 3.97, 3.99], [10.22, 7.83, 8.43], [3.145, 3.72, 5.908], [2.732, 3.961, 2.617], [8.918, 0.585, 4.389], [3.384, 6.071, 4.351], [5.006, 2.829, 1.475], [4.444, 10.379, 5.349], [7.619, 7.632, 9.442], [3.824, 0.65, 7.895], [7.685, 5.232, 4.533], [2.459, 8.727, 3.763], [4.761, 7.042, 10.112], [6.371, 8.35, 1.071], [4.663, 0.728, 10.593], [7.119, 10.48, 5.662], [8.18, 6.075, 1.984], [1.32, 6.151, 9.609], [8.849, 0.341, 7.404], [10.451, 1.047, 10.079], [10.862, 6.292, 6.148]], "Si": [[5.768, 1.335, 1.005], [7.945, 4.614, 2.912], [7.183, 1.016, 7.023], [1.032, 7.76, 8.878], [0.018, 5.915, 10.768], [2.423, 1.024, 8.881], [7.078, 7.34, 7.764], [5.265, 0.361, 8.932], [2.525, 4.78, 9.38], [5.77, 9.422, 5.971], [0.78, 2.968, 4.898], [3.52, 4.356, 4.174], [0.678, 2.345, 10.546], [4.128, 9.231, 3.959], [1.201, 1.277, 1.955], [2.156, 9.929, 0.23], [6.026, 9.411, 2.486], [0.404, 6.121, 4.587], [4.173, 6.086, 0.542], [2.293, 7.033, 3.398], [4.287, 6.45, 8.527], [8.928, 2.25, 4.85], [3.357, 0.245, 6.324], [4.373, 6.7, 5.641], [1.015, 4.334, 2.411], [1.101, 9.623, 6.692], [3.386, 3.267, 1.127], [4.298, 3.951, 7.24], [8.987, 10.474, 5.814], [6.407, 4.213, 5.211], [6.619, 6.908, 2.06], [9.787, 6.814, 1.912], [10.342, 0.836, 8.304], [7.128, 0.704, 4.142], [9.223, 8.199, 9.829], [9.908, 7.525, 6.745], [5.78, 4.094, 2.369], [0.991, 9.664, 3.359], [8.035, 6.985, 4.659], [6.133, 8.181, 10.258], [10.533, 10.245, 10.743]]}}, "structure_relaxed_by_dft": {"cubic_cell_side_angstrom": 10.913, "positions_angstrom": {"C": [[5.81, 5.974, 7.663], [0.994, 10.538, 8.377], [8.906, 3.773, 10.25], [10.864, 2.323, 7.224], [3.121, 0.677, 10.673], [0.359, 5.808, 1.677], [1.743, 2.946, 8.948], [1.254, 1.533, 3.783], [1.729, 0.098, 5.722], [6.4, 0.308, 2.466], [2.848, 8.366, 0.923], [5.43, 5.254, 6.406], [3.276, 7.303, 7.116], [1.281, 2.942, 7.499], [1.057, 9.554, 9.661], [6.556, 7.865, 3.718], [2.363, 1.796, 0.563], [1.944, 3.24, 6.309], [9.089, 3.139, 3.124], [10.436, 8.713, 4.243], [1.356, 0.288, 4.38], [5.718, 9.49, 8.941], [7.154, 2.347, 5.427], [10.298, 2.513, 5.982], [2.109, 8.022, 7.319], [0.148, 2.865, 1.456], [7.979, 2.826, 10.5], [9.636, 7.713, 3.694], [2.987, 7.249, 1.511], [7.162, 1.973, 10.864], [5.406, 8.019, 4.798], [9.92, 2.894, 2.177], [9.82, 4.607, 10.229], [6.025, 8.919, 7.725], [0.8, 10.391, 1.533], [10.319, 9.107, 5.747]], "N": [[9.951, 7.381, 0.229], [0.623, 4.447, 4.094], [3.307, 4.656, 0.049], [5.44, 5.677, 1.635], [8.154, 7.331, 6.412], [5.195, 3.962, 3.971], [10.205, 7.83, 8.434], [3.184, 3.687, 5.894], [2.746, 3.949, 2.621], [8.928, 0.562, 4.355], [3.383, 6.05, 4.326], [5.018, 2.837, 1.442], [4.45, 10.377, 5.321], [7.609, 7.603, 9.438], [3.787, 0.631, 7.885], [7.704, 5.232, 4.502], [2.423, 8.714, 3.785], [4.743, 7.008, 10.096], [6.355, 8.343, 1.053], [4.651, 0.743, 10.58], [7.13, 10.484, 5.656], [8.178, 6.081, 1.962], [1.308, 6.181, 9.629], [8.856, 0.359, 7.391], [10.478, 1.054, 10.086], [10.793, 6.244, 6.185]], "Si": [[5.768, 1.331, 0.988], [7.965, 4.621, 2.886], [7.185, 1.012, 6.987], [1.029, 7.768, 8.86], [0.038, 5.966, 10.81], [2.394, 1.008, 8.876], [7.033, 7.308, 7.761], [5.2, 0.33, 8.926], [2.523, 4.801, 9.395], [5.775, 9.418, 5.982], [0.8, 2.95, 4.924], [3.541, 4.332, 4.174], [0.69, 2.362, 10.544], [4.123, 9.22, 3.957], [1.187, 1.3, 1.98], [2.163, 9.938, 0.221], [6.046, 9.407, 2.471], [0.523, 6.049, 4.712], [4.169, 6.088, 0.549], [2.252, 7.012, 3.42], [4.244, 6.361, 8.518], [8.942, 2.22, 4.865], [3.364, 0.288, 6.277], [4.382, 6.699, 5.625], [1.04, 4.361, 2.427], [1.113, 9.602, 6.684], [3.385, 3.268, 1.125], [4.416, 3.85, 7.189], [8.998, 10.471, 5.806], [6.43, 4.205, 5.202], [6.61, 6.909, 2.051], [9.765, 6.863, 1.929], [10.338, 0.841, 8.297], [7.132, 0.7, 4.122], [9.197, 8.202, 9.831], [9.869, 7.522, 6.75], [5.783, 4.088, 2.35], [0.965, 9.672, 3.348], [8.009, 6.996, 4.658], [6.111, 8.163, 10.239], [10.526, 10.257, 10.753]]}}, "run_times": ["melt and quenches on learned NEPs in LAMMPS, and an anneal on PET-MAD-S 1.6, 6 runs (97 to 103 atoms): 5,422 to 5,824 s each on 4 vCPUs (AMD EPYC).", "r²SCAN+rVV10 relaxation in VASP, 6 runs (97 to 103 atoms): 426 to 1,822 s each on 16 vCPUs (AMD EPYC).", "r²SCAN response to a field in VASP, 4 runs (97 to 103 atoms): 1,480 to 3,195 s each on 16 vCPUs (AMD EPYC).", "r²SCAN+rVV10 force constants in VASP, 4 runs (97 to 103 atoms): 684 to 1,531 s each on 16 vCPUs (AMD EPYC).", "r²SCAN+rVV10 elastic constants in VASP, 6 runs (97 to 103 atoms): 745 to 1,542 s each on 16 vCPUs (AMD EPYC).", "HSE06 levels in VASP, 4 runs (97 to 103 atoms): 94 to 110 s each on 16 vCPUs (AMD EPYC).", "r²SCAN optical spectrum in VASP, 4 runs (97 to 103 atoms): 305 to 477 s each on 16 vCPUs (AMD EPYC).", "r²SCAN response to a field in VASP (again, by damped steps, as the Born charges had missed their sum rule), with no result: 17,952 s on 16 vCPUs (AMD EPYC).", "r²SCAN response to a field in VASP (again, by damped steps, as the Born charges had missed their sum rule) (103 atoms): 9,329 s on 16 vCPUs (AMD EPYC)."]}